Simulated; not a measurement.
{"formula": "Hf2TiAuN", "space_group": "P4/mmm", "property": "relaxed structure and formation energy", "method": {"name": "r²SCAN", "program": "our DFT code", "known_error": "On compounds other than oxides and halides in our tests, it missed measured formation enthalpies by 0.06 eV per atom and volumes by 1.6% on average. Its competing phases and elements may have used any of our builds. Put on one zero, their energies agreed within 0.13 meV per atom in nine of ten, but about one magnetic run in fifty ended in another state."}, "notes": ["A learned potential took the relaxation's first steps, and DFT finished it. No distortion of lower symmetry was looked for, except any that an order of spins or orbitals brings, so the crystal may be unstable against one.", "The values with spin–orbit coupling rest on a further run, with no atom moved and the spins started along c. All the others leave it out. In our tests on six compounds, our DFT code and VASP differed by 0.01 eV per atom on average in the coupling's effect on the formation energy.", "The hull is built from a list of measured and predicted phases of these elements, in the same method. Most of those were relaxed by a learned potential and then loosely by DFT, which in a few left the potential's cell as it was.", "In our tests the cohesive energies of 22 transition metals missed by 0.4 eV per atom on average, and a compound carries its elements' errors in proportion.", "The states at the Fermi level are averaged over about 0.1 eV.", "The formation energy is relative to hcp Hf, ω-Ti (lower in r²SCAN than its usual form), fcc Au and N₂ molecules.", "Our list of phases has no other structure of this formula, so none was compared.", "r²SCAN can give a metal moments that are too large, or that the real one lacks, and can choose the wrong order."], "structure": {"cell": {"a": 4.413, "c": 4.091}, "sites": [["Hf", "2e", 0, 0.5, 0.5], ["Ti", "1a", 0, 0, 0], ["Au", "1c", 0.5, 0.5, 0], ["N", "1b", 0, 0, 0.5]], "relaxed_in": "r²SCAN", "before_relaxation": {"source": "a calculated one from the Alexandria database", "space_group": "P4/mmm", "cell": {"a": 4.427, "c": 4.124}, "sites": [["Hf", "2e", 0, 0.5, 0.5], ["Ti", "1a", 0, 0, 0], ["Au", "1c", 0.5, 0.5, 0], ["N", "1b", 0, 0, 0.5]]}}, "values": {"formation_energy_eV_per_atom": -1.084, "energy_above_hull_meV_per_atom": 42, "cohesive_energy_eV_per_atom": 6.21, "band_gap_eV": 0.0, "states_at_fermi_level_per_eV_per_atom": 0.4, "unenhanced_sommerfeld_coefficient_mJ_per_K2_per_mol_of_atoms": 0.95, "density_g_per_cm3": 12.83, "volume_Å3_per_atom": 15.94, "magnetic_order": "antiferromagnetic", "kind_of_order_is_decided_in_this_method": true, "net_moment_μB_per_formula_unit": 0.0, "formation_energy_with_spin_orbit_eV_per_atom": -1.105, "band_gap_with_spin_orbit_eV": 0.0, "states_at_fermi_level_with_spin_orbit_per_eV_per_atom": 0.41, "dimensions_of_bonding": 3, "is_polar": false, "nearest_neighbours_Å": {"Ti–N": 2.05, "Hf–N": 2.21, "Hf–Au": 3.01}, "neighbours": {"Hf": "2 N at 2.21 Å (180° apart), 4 Ti at 3.01 Å, 4 Au at 3.01 Å and 4 Hf at 3.12 Å", "Ti": "2 N at 2.05 Å (180° apart), 8 Hf at 3.01 Å and 4 Au at 3.12 Å", "Au": "8 Hf at 3.01 Å and 4 Ti at 3.12 Å [cuboctahedron]", "N": "2 Ti at 2.05 Å and 4 Hf at 2.21 Å [NTi₂Hf₄ octahedron]"}, "lowest_mixture_of_other_formulas": [{"formula": "Hf3AuN", "space_group": "Cmcm", "share_of_atoms": 0.667, "formation_energy_eV_per_atom": -1.121, "structure_is_from": "OQMD"}, {"formula": "Ti3AuN", "space_group": "Pm-3m", "share_of_atoms": 0.333, "formation_energy_eV_per_atom": -1.138, "structure_is_from": "Alexandria"}], "energy_above_that_mixture_meV_per_atom": 42}, "run_times": {"relaxation_and_ground_state": ["The learned potential PET-MAD, first guess at the structure, which DFT may not use (5 atoms): 10 s on 4 vCPUs (Intel Xeon).", "Our DFT code, r²SCAN single point, 10 runs: from 8 s (5 atoms, 384 k-points, light settings) to 20 s (10 atoms, 192 k-points, spin-polarised, light settings) on 4 vCPUs (AMD EPYC), summing to 2.5 min.", "Our DFT code, r²SCAN single point (10 atoms, 512 k-points, spin-polarised): 20 s on 16 vCPUs (AMD EPYC).", "Our DFT code, r²SCAN relaxation (5 atoms, 490 k-points, spin-polarised, 5 steps): 27 s on 4 vCPUs (AMD EPYC).", "Our DFT code, r²SCAN relaxation (10 atoms, 512 k-points, spin-polarised, 4 steps): 31 s on 16 vCPUs (AMD EPYC).", "Our DFT code, r²SCAN single point with band energies (10 atoms, 512 k-points, bands at 250 k-points, spin-polarised): 32 s on 16 vCPUs (AMD EPYC).", "Our DFT code, r²SCAN single point with density of states (10 atoms, 120 k-points, 960-point k-mesh for the density of states, spin-polarised): 21 s on 16 vCPUs (AMD EPYC).", "Our DFT code, r²SCAN+SOC single point with density of states (10 atoms, 120 k-points, 960-point k-mesh for the density of states): 68 s on 16 vCPUs (AMD EPYC).", "Together these used 58 vCPU-minutes."]}}